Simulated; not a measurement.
{"fragment": "CH2C(C)CH", "formula": "C4H3", "face": "Mo(111)", "about": "Part of a network of reactions for the thermal atomic layer deposition of Mo on itself. The slab was cut from the crystal at rev-vdW-DF2's lattice (a = 3.149 Å), and is 9.7 Å thick, with its lowest 50% of atoms held. In rev-vdW-DF2 its surface energy is 8% above that of the lowest face that was tried, (110). In rev-vdW-DF2's tests of this slab with Cl, CO and an adatom, a finer k-mesh than the energies' moved an energy of adsorption by up to 0.03 eV (1.5%), a wider cell (where the site was the same) by 0.010 eV (0.6%), and more held layers by 0.06 eV (3.7%), where the percentages are of those energies' mean size.", "method": "Plane-wave PAW DFT. rev-vdW-DF2 made the structures and vibrations, from starts that learned potentials proposed, and r²SCAN+rVV10, optB88-vdW and RPBE are single points on those structures. optB88-vdW is close kin to rev-vdW-DF2, so their agreement shows little, and RPBE has no dispersion, so it binds large fragments too weakly. A star marks what is adsorbed. Each fragment is alone in its cell on a clean face, where a film that grows is crowded and rough. Energies are electronic, with no zero-point energy unless they say so. The slab is Mo84, with its lowest 42 atoms held, in a cell of 1.20 nm² by 25 Å, with a dipole correction. Its k-mesh is 2×2 shifted for structures and 3×3 shifted for energies, which are extrapolated from a Gaussian smearing of 0.2 eV. Each energy had a search for lower electronic states. rev-vdW-DF2's also tested for a magnet, and the other methods have spin only where it found one. Free molecules and solids were relaxed in rev-vdW-DF2 too, in cells and meshes of their own, and each method has one cutoff for them and the slab. Atoms count as bonded within 1.22 times the sum of their covalent radii plus 0.1 Å, and hollows of different stacking aren't told apart. Wavenumbers are with the slab held still, so by the reduced mass the stretch of a bond to one of its atoms is too low, by up to about half where that atom is much the lighter.", "search": "The learned potential PET-MAD relaxed 112 starts, which were made by docking it at random sites. It then tried 64 changes to the lowest. Another learned potential relaxed 144 more starts. DFT relaxed 2 of the proposed structures.", "known_errors": ["Against 9 binding energies of H, O and small molecules on Ru, Rh and Ir, derived from measurements, the mean absolute error was 0.33 eV (29% of the mean size) in rev-vdW-DF2, 0.49 (43%) in r²SCAN+rVV10, 0.33 (29%) in optB88-vdW and 0.29 (25%) in RPBE. In rev-vdW-DF2, all of them were too strong. RPBE's error is mostly that of NH₃ and two alkanes, which it binds too weakly or not at all. In rev-vdW-DF2, 7 differences between them of over 0.2 eV (0.61 on average) were 25% off, and 100% had the right sign. So rev-vdW-DF2 missed our pass mark (0.2 eV and 25%, with differences under 50% off and 85% right in sign). Trends between faces are barely tested. No measured case had a halogen, a precursor or a large ligand, or was on Mo or a compound.", "A random 75 early fragments were searched again, about three times as hard and from another seed. In rev-vdW-DF2 that found a state over 0.1 eV lower (3% of a mean formation energy) in 6 of them, by at most 0.8 eV. The larger ones among them had had about 50 to 65 starts on PET-MAD, where later ones have 112."], "first_starts_that_became_something_else_on_PET-MAD": {"cyclo[C(C)CH2CH]*": 2, "CH2CCHC*": 2, "CHCH2CC*": 2, "cyclo[C(CH2)CCH]*": 1, "others": 3}, "formation_energy_eV": {"reaction": "4 CH4(g) → CH2C(C)CH* + 6.5 H2(g)", "rev-vdW-DF2": 3.02, "r²SCAN+rVV10": 3.37, "optB88-vdW": 3.18, "RPBE": 4.53, "range": "1.51 eV, 43% of their mean size (0.35 eV without RPBE)", "signs": "agree"}, "in_rev-vdW-DF2": {"bonded": "C to 4 Mo; C to 1 Mo; C to 3 Mo; C to 2 Mo", "bonds_to_the_slab_Å": {"C1–Mo(s)": [2.12, 2.18, 2.21, 2.28], "C2–Mo(s)": [2.36], "C3–Mo(s)": [2.18, 2.36, 2.42], "C5–Mo(s)": [2.34, 2.65]}, "own_bonds_Å": {"C1–C2": 1.46, "C2–C3": 1.46, "C3–H4": 1.1, "C2–C5": 1.45, "C5–H6": 1.1, "C5–H7": 1.11}, "bader_charge_e": -1.94, "bader_charges_e": {"C1": -0.95, "C2": -0.07, "C3": -0.63, "H4": 0.02, "C5": -0.33, "H6": 0.04, "H7": -0.01}, "work_function_eV": {"clean": 4.27, "with_it": 4.07}, "d_band_centre_of_the_bonded_atoms_when_clean_eV": -0.17, "largest_move_of_a_slab_atom_Å": 0.2, "wavenumbers_cm-1": "182 248 273 293 377 396 494 505 532 577 678 798 881 944 1027 1197 1235 1382 2869 2961 2989", "poses_and_their_eV_above_it_on_the_structures_mesh": [["C to 4 Mo; C to 1 Mo; C to 3 Mo; C to 2 Mo", 0.0], ["C to 4 Mo; C to 1 Mo (×2); C to 2 Mo", 0.19]], "structure_Å": "C1 0.00 0.00 0.43; C2 1.17 -0.39 1.21; C3 1.45 -1.82 1.24; H4 1.81 -2.25 2.19; C5 2.14 0.58 1.69; H6 2.83 0.28 2.49; H7 1.82 1.63 1.83; Mo(s) 0.88 -0.26 -1.54; Mo(s) -1.79 0.22 -0.67; Mo(s) -0.68 -2.15 0.11; Mo(s) -0.03 2.17 0.00; Mo(s) 3.21 -0.75 0.09; Mo(s) 1.73 -2.80 -0.69; Mo(s) 2.61 1.72 -0.65"}, "run_times": ["a search for a fragment's poses with the learned potential PET-MAD (91 atoms): 612 s on 16 vCPUs (Intel Xeon).", "relaxations with a learned potential, and not DFT (91 atoms): 22 s on one shared H100.", "rev-vdW-DF2 relaxation of a slab, 3 runs (84 to 91 atoms): 71 to 349 s each on 16 vCPUs (AMD EPYC, Intel Xeon).", "rev-vdW-DF2 single point on a slab, with a search for lower electronic states, 3 runs (84 to 91 atoms): 55 to 929 s each on 16 vCPUs (AMD EPYC, Intel Xeon).", "r²SCAN+rVV10 single point on a slab, with a search for lower electronic states, 2 runs (84 to 91 atoms): 183 to 212 s each on 16 vCPUs (AMD EPYC).", "optB88-vdW single point on a slab, with a search for lower electronic states, 2 runs (84 to 91 atoms): 81 to 100 s each on 16 vCPUs (AMD EPYC, Intel Xeon).", "RPBE single point on a slab, with a search for lower electronic states, 2 runs (84 to 91 atoms): 168 to 227 s each on 16 vCPUs (Intel Xeon).", "rev-vdW-DF2 force constants of an adsorbate by finite differences in the DFT code, 2 runs (91 atoms): 433 to 516 s each on 16 vCPUs (AMD EPYC)."]}